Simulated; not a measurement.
{"subject": "Diffusion of one Zr adatom on α-quartz SiO₂(0001) with 9.7 geminal silanols per nm²", "series": ["Adatoms on α-quartz SiO₂(0001) with 9.7 geminal silanols per nm², in which the adatom changes"], "substrate": "The cell has H₂₈O₈₄Si₃₅ and one adatom, in 12.88 × 12.88 Å at 120°, and is 24.8 Å high. The slab was cut from the bulk crystal, with five planes of Si. Its lowest layers are held at the bulk's places, and their cut bonds are capped with OH. Its top was annealed with the learned potential PET-MAD-S 1.6, and r²SCAN+rVV10 then chose among several forms. Its lattice constants are r²SCAN+rVV10's. The clean slab was relaxed in each semilocal method, also from one random shake, which found nothing lower by over 0.02 eV.", "method": {"r²SCAN+rVV10": "Plane-wave PAW in the DFT code, with a cutoff of 570 eV (the middle of a smooth one), 2 × 2 k-points centred on Γ, Gaussian smearing of 0.01 eV extrapolated to zero, and a dipole correction. Spin is collinear, with a free moment. Each site and saddle is converged to 0.03 eV/Å on DFT's own forces, and each saddle's DFT curvature along its path is negative or nearly zero, unless a doubt says otherwise. Forces had an SCF tolerance of 1e-6 eV an atom, which is looser than the default. Each energy had the default, and the program's search for lower electronic states.", "rev-vdW-DF2": "Converged in the same way in the same cell, with a cutoff of 510 eV. Its points began at r²SCAN+rVV10's, and it had no search of its own for other sites or paths.", "PBEsol": "Converged in the same way in the same cell, with a cutoff of 510 eV. Its points began at r²SCAN+rVV10's, and it had no search of its own for other sites or paths.", "HSE06+D3(BJ)": "Single points on r²SCAN+rVV10's structures, at 510 eV, with the search for lower electronic states. D3 has its published weights, under which its coefficients can jump along a path, so the barriers are HSE06's without it. Only each route's highest saddle was repeated.", "search": "The learned potential PET-MAD-S v1.6.0, corrected to this case's 248 r²SCAN+rVV10 points, proposed the structures. From 14 unlike places it found 38 sites and traced 72 paths between sites. Exchange with the surface's atoms isn't covered. Every energy here is DFT's, but which sites a saddle joins, and the stability of each point in other directions, rest on that corrected potential. Two uncorrected potentials also relaxed starts on and between the surface's caps. DFT tried 3 proposals of theirs, which gave no site under the lowest until then. Routes that stop at a minimum beneath the surface weren't sought.", "left_out": "The energies have no zero-point or thermal part, and no spin–orbit coupling. The cell is neutral, and the surface has no defects but those named."}, "known_errors": ["Against 87 measured barriers on flat faces, mostly of metals, r²SCAN+rVV10's median error is 26% (0.08 eV), more often too high than too low, which misses our mark of 20%. Between cases that share an adatom or a substrate and differ by over 0.1 eV, it has the right order in 169 of 186 pairs, with a mean error of 47% of the mean difference. The measurements have errors too, and those of different laboratories sometimes differ severalfold. Only 9 of them aren't on metals (Ge(001), Si(001), TiO2(110), graphene), and there the median error is 31% (0.09 eV), or 26% in PBEsol.", "Against 26 measured adsorption energies of metal atoms, nearly all on metals, r²SCAN+rVV10's median error is 26% (0.53 eV; always guessing the measured median gives 15%), and it binds too strongly in 21. That misses our mark of 10%.", "A harder search from other starts, begun on another potential, was made for 19 random cases of this sort (4 slower ones, on the less symmetric faces above all, had not ended, and may do worse). It changed 1 of 18 barriers by over 0.03 eV (+0.12 eV), and 3 more had a value in only one of the searches. Rearranged structures are only met by chance, and it met one over 0.1 eV below the usual search's lowest in 4 of those cases. In one its lowest site was 0.1 eV (3%) lower.", "Thicker or wider slabs of this sort weren't tried with an adatom."], "meanings": "An adsorption energy is from the clean slab and the free atom, and is negative where the atom binds. A barrier for hopping is the highest saddle on the lowest route that was found from the adatom's lowest site to a copy of it, less that site's energy. A structure counts as rearranged, and not as a site, if an atom of the slab has left its place, or if the adatom lies over 2 Å below where it would touch the slab from above (by covalent radii). The capping O isn't counted in that height, so a site may lie between the caps or under them. At a site no such O has come off the slab. Hydrogen isn't counted in that height, and at a site the hydrogens may have turned, and one may have left its atom, by up to 4.2 Å.", "doubts": ["Some of these results are doubtful; see the notes after them."], "energies_eV": {"adsorption energy": {"r²SCAN+rVV10": -4.149, "rev-vdW-DF2": -4.257, "PBEsol": -4.361, "HSE06+D3(BJ)": -4.259}, "adsorption energy in the rearranged structure": {"r²SCAN+rVV10": -7.931}}, "not_found": ["r²SCAN+rVV10 has no barrier for hopping in the easiest direction, as its search ended at its limit of paths or time with no route for that."], "agreement_between_methods": ["The adsorption energy spans 0.212 eV among these 4 methods, or 5% of their mean size.", "They agree on the sign of each energy that more than one of them gives."], "sites_and_saddles_in_r²SCAN+rVV10": {"lowest site": {"nearest_neighbours_A": "1 H at 1.95, 1 O at 1.97, 1 O at 2.28", "height_over_the_clean_slab's_outermost_atom_A": 1.21, "most_displaced_atom_of_the_slab_but_any_H_that_keeps_its_bond": "H, by 3.15 Å, with its neighbours 1 H at 1.55, 1 Zr at 1.95 Å", "adatom's_Bader_charge_e": 1.44, "adatom's_Hirshfeld_moment_muB": 1.75, "cell's_moment_muB": 2.0, "highest_filled_and_lowest_empty_level_at_the_sampled_k_points_from_the_vacuum_eV": {"r²SCAN+rVV10": [-3.58, -2.42], "HSE06+D3(BJ)": [-4.03, -1.99]}, "atoms_around_the_adatom_A": "Zr 0.00 0.00 0.00; H 1.73 0.44 0.79; O -0.66 1.15 -1.45; O -0.94 -1.77 -1.08; H 2.51 1.23 -0.28; H -1.92 -1.84 -1.19; O 1.18 -1.49 -2.70; Si 0.00 -2.49 -2.25; Si -1.07 2.47 -2.23; O 3.00 1.71 -1.01; O 0.79 -3.75 -1.61; O -1.94 3.49 -1.28"}, "rearranged structure": {"energy_over_the_lowest_site_eV": -3.782, "nearest_neighbours_A": "1 H at 1.85, 1 O at 1.94, 1 O at 2.01, 1 O at 2.04", "height_over_the_clean_slab's_outermost_atom_A": 0.24, "most_displaced_atom_of_the_slab_but_any_H_that_keeps_its_bond": "H, by 6.37 Å, with its neighbours 1 H at 0.74 Å", "adatom's_Bader_charge_e": 2.51, "adatom's_Hirshfeld_moment_muB": 0.0, "highest_filled_and_lowest_empty_level_at_the_sampled_k_points_from_the_vacuum_eV": {"r²SCAN+rVV10": [-7.68, -2.45]}, "atoms_around_the_adatom_A": "Zr 0.00 0.00 0.00; H -0.30 0.59 1.73; O 1.40 -1.33 0.01; O 1.11 1.56 -0.62; O -1.73 -1.04 -0.31; O -1.36 0.87 -1.72; Si -2.64 -0.10 -1.21; Si 2.21 -1.99 -1.22; Si 0.92 3.01 -1.30; O 1.14 -2.19 -2.44; Si -0.93 1.66 -3.11; O -3.67 0.81 -0.34; H 3.59 -0.35 1.35; O 0.04 2.85 -2.66; O 3.36 -0.99 -1.76; H -0.81 3.85 -0.19; O 0.14 4.03 -0.29; H -3.24 2.48 -0.33; O -0.18 0.65 -4.12"}}, "clean_surface": {"band_edges_on_a_Γ_centred_3x3_mesh_from_the_vacuum_eV": {"r²SCAN+rVV10": [-8.37, -1.91], "HSE06+D3(BJ)": [-9.29, -1.64]}, "the_same_at_the_k_points_of_the_adatom's_runs,_which_can_miss_the_edges": {"r²SCAN+rVV10": [-8.36, -1.91], "HSE06+D3(BJ)": [-9.28, -1.64]}}, "free_atom": {"moment_muB": {"r²SCAN+rVV10": 4.0, "rev-vdW-DF2": 2.0, "PBEsol": 4.0, "HSE06+D3(BJ)": 4.0}, "note": "Each is that method's lowest state, while the real atom has 2 unpaired electrons (by ASE's table)."}, "notes_on_the_results": {"doubts": ["The search in r²SCAN+rVV10 stopped at its limit of paths or time, with rival routes untraced, so a barrier may be too high.", "The search met a structure in which the atom has gone beneath the surface, or displaced or reacted with its atoms, and which is 3.78 eV lower in r²SCAN+rVV10. So any barriers are those of a metastable adatom, and the barrier to that structure, which wasn't calculated, may be lower.", "At the lowest site one O–H bond has gone from 0.98 to 3.35 Å, with that H 1.95 Å from the adatom. So the adsorption energy includes a partial or whole reaction with the surface, and a hop may break and remake such bonds."]}, "run_times": ["r²SCAN+rVV10 relaxation of a clean slab (147 atoms): 150 s on 16 vCPUs (AMD EPYC).", "search for sites and paths on the learned potential PET-MAD-S v1.6.0 (148 atoms): 8,138 s on 16 vCPUs (Intel Xeon).", "r²SCAN+rVV10 single points that steer the search in the DFT code, 19 runs (148 atoms): 289 to 853 s each on 16 vCPUs (AMD EPYC, AMD EPYC 9755, Intel Xeon, Intel Xeon 6975P-C, Intel Xeon Platinum 8488C).", "search for sites and paths on the learned potential PET-MAD-S v1.6.0, corrected to the DFT points so far, 10 runs (148 atoms): 8,197 to 16,611 s each on 16 vCPUs (AMD EPYC, Intel Xeon).", "r²SCAN+rVV10 single points that steer the search in the DFT code, 23 runs (148 atoms): 14 to 37 s each on one H100.", "r²SCAN+rVV10 points that settle a minimum, and its search for lower states, in the DFT code, 19 runs (148 atoms): 34 to 211 s each on one H100.", "r²SCAN+rVV10 points that settle a saddle, and its search for lower states, in the DFT code, 8 runs (148 atoms): 48 to 149 s each on one H100.", "search for sites between the caps, on the learned potential PET-MAD-S v1.6.0 (148 atoms): 197 s on 16 vCPUs (Intel Xeon).", "search for sites between the caps, on the learned potential PET-OMat-S v1.0.0 (148 atoms): 261 s on 16 vCPUs (AMD EPYC).", "r²SCAN+rVV10 single point of a clean slab, with the search for lower states, in the DFT code (147 atoms): 100 s on 16 vCPUs (AMD EPYC).", "r²SCAN+rVV10 states of a free atom in the DFT code (1 atoms): 752 s on 8 vCPUs (AMD EPYC).", "r²SCAN+rVV10 single point of a clean slab, for its band edges, in the DFT code (147 atoms): 8 s on one H200.", "rev-vdW-DF2 relaxation of a clean slab, 2 runs (147 atoms): 79 to 175 s each on 16 vCPUs (AMD EPYC).", "rev-vdW-DF2 points that settle a minimum, and its search for lower states, in the DFT code, 2 runs (148 atoms): 56 to 81 s each on one H100.", "PBEsol relaxation of a clean slab, 2 runs (147 atoms): 68 to 172 s each on 16 vCPUs (AMD EPYC).", "PBEsol points that settle a minimum, and its search for lower states, in the DFT code, 2 runs (148 atoms): 61 to 77 s each on one H100.", "rev-vdW-DF2 single point of a clean slab, with the search for lower states, in the DFT code (147 atoms): 112 s on 16 vCPUs (AMD EPYC).", "rev-vdW-DF2 states of a free atom in the DFT code (1 atoms): 83 s on 8 vCPUs (AMD EPYC).", "PBEsol single point of a clean slab, with the search for lower states, in the DFT code (147 atoms): 172 s on 16 vCPUs (AMD EPYC).", "PBEsol states of a free atom in the DFT code (1 atoms): 55 s on 8 vCPUs (AMD EPYC).", "HSE06+D3(BJ) single point of a clean slab, with the search for lower states, in the DFT code (147 atoms): 44 s on one H100.", "HSE06+D3(BJ) states of a free atom in the DFT code (1 atoms): 553 s on 8 vCPUs (Intel Xeon).", "HSE06+D3(BJ) single point of a clean slab, for its band edges, in the DFT code (147 atoms): 13 s on one H100.", "HSE06+D3(BJ) single points, with the search for lower states, in the DFT code (148 atoms): 68 s on one H100."]}